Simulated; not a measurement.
{"formula": "C13H14N3O4P", "space_group": "C2", "property": "spin–orbit splittings at the band edges", "method": {"name": "r²SCAN with spin–orbit coupling", "program": "dft", "known_error": "In our tests on 11 semiconductors with no atom heavier than tellurium, r²SCAN's split-off energies were typically 5% under the measured ones (in Carrier and Wei, arXiv:cond-mat/0403409), while its gaps are usually too narrow, and its spin splittings have had only one test against measurement (Sakano et al., arXiv:1205.3005)."}, "notes": ["The bands, and so the gap, were made self-consistent with spin–orbit coupling, with no atom moved.", "Coordinates of k are in the reciprocal axes of the conventional cell.", "The remaining notes are on the crystal's structure and ground state.", "In a crystal of molecules, the gap in r²SCAN+rVV10 was typically 35 to 45% narrower than by G₀W₀ in our tests."], "structure": {"cell": {"a": 17.397, "b": 10.15, "c": 7.644, "beta": 110.23}, "sites": [["C", "4c", 0.0068, 0, 0.2613], ["C", "4c", 0.0884, 0.9976, 0.3983], ["C", "4c", 0.1076, 0.0806, 0.9465], ["C", "4c", 0.1189, 0.9459, 0.9249], ["C", "4c", 0.1171, 0.1152, 0.4967], ["C", "4c", 0.1414, 0.8864, 0.4319], ["C", "4c", 0.1691, 0.1582, 0.0672], ["C", "4c", 0.1921, 0.8828, 0.0201], ["C", "4c", 0.195, 0.1253, 0.6262], ["C", "4c", 0.2211, 0.9008, 0.5627], ["C", "4c", 0.2424, 0.0949, 0.1622], ["C", "4c", 0.2473, 0.0165, 0.6589], ["C", "4c", 0.254, 0.9602, 0.1383], ["H", "4c", 0.0015, 0.202, 0.8202], ["H", "4c", 0.0405, 0.8062, 0.737], ["H", "4c", 0.0579, 0.4284, 0.3686], ["H", "4c", 0.0615, 0.5748, 0.8757], ["H", "4c", 0.0636, 0.7378, 0.2857], ["H", "4c", 0.0761, 0.1991, 0.4725], ["H", "4c", 0.1624, 0.6965, 0.3849], ["H", "4c", 0.1601, 0.2623, 0.0853], ["H", "4c", 0.2, 0.7785, 1.0021], ["H", "4c", 0.187, 0.4175, 0.7839], ["H", "4c", 0.1917, 0.5214, 0.2373], ["H", "4c", 0.2147, 0.2162, 0.7025], ["H", "4c", 0.207, 0.6502, 0.7426], ["H", "4c", 0.2376, 0.3173, 0.4136], ["P", "2a", 0, 0.4358, 0], ["P", "2b", 0, 0.5688, 0.5], ["O", "4c", 0.0322, 0.3552, 0.177], ["O", "4c", 0.0354, 0.6487, 0.6776], ["O", "4c", 0.0718, 0.4778, 0.4904], ["O", "4c", 0.0727, 0.5282, 0.9978], ["N", "4c", 0.0292, 0.1099, 0.8291], ["N", "4c", 0.0466, 0.8995, 0.7964], ["N", "4c", 0.1218, 0.7705, 0.3366]], "relaxed_in": "r²SCAN+rVV10", "starting_structure": "a measured one from the Crystallography Open Database"}, "values": {"r²SCAN_gap_without_the_coupling_eV": 2.65, "r²SCAN_gap_with_the_coupling_eV": 2.65, "valence_top_at": "near k = (0, 0.33, 0)", "conduction_bottom_at": "Γ", "valence_spin_splitting_meV": 0, "conduction_spin_splitting_meV": 0, "conduction_spin_splitting_coefficient_α_eV_Å": "under 0.05"}, "ground_state": {"method": "r²SCAN+rVV10", "program": "dft", "energy_above_hull_meV_per_atom": 148, "magnetic_order": "none"}, "notes_on_the_results": {"notes": ["Without the coupling, neither edge is a threefold level that lies clear of the other bands, so no split-off energy is given.", "Spins at the valence edge: the band's two branches lie within 1 meV of each other. The edge is a valley away from the k-points at which time reversal makes them meet, so it has no linear coefficient.", "Spins at the conduction edge: the band's two branches lie within 1 meV of each other. Near Γ they have no splitting that is linear in k, or one with a coefficient under 0.05 eV Å."]}, "run_times": {"this_property": ["r²SCAN single point, 2 runs (70 atoms): 16 s (60 k-points) and 18 s (24 k-points) on 16 vCPUs.", "r²SCAN single point with band energies, 2 runs (70 atoms, 24 k-points): 18 s (bands at 42 k-points) and 37 s (bands at 23 k-points) on 16 vCPUs.", "r²SCAN+SOC single point with band energies (70 atoms, 24 k-points, with a search for the band edges over many further k-points): 4.5 min on 16 vCPUs (Intel Xeon).", "Together these used 96 vCPU-minutes."]}}